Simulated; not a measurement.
{"formula": "CHN5O2", "space_group": "P2_1", "property": "electric field gradients and quadrupole couplings", "method": {"name": "r²SCAN+rVV10", "program": "dft", "known_error": "In our tests on 74 crystals, 83 quadrupole couplings of various elements lay typically 10% from the measured ones, and within 25% four times in five, though small ones can be far off."}, "notes": ["The gradients are for atoms at rest. Vzz is the tensor's principal value of largest size. A coupling is the size of eQVzz/h, for the isotope's tabulated quadrupole moment Q (Stone, IAEA, INDC(NDS)-0833, 2021). A site's number counts its element's sites in the structure's order.", "Our tests had no ²H, and no ¹⁴N in a molecule. Where water or a CH₃, NH₃ or NH₄ group turns, a measured coupling is an average, and can be far smaller.", "The remaining notes are on the crystal's structure and ground state.", "In a crystal of molecules, the gap in r²SCAN+rVV10 was typically 35 to 45% narrower than by G₀W₀ in our tests."], "structure": {"cell": {"a": 5.216, "b": 9.343, "c": 8.181, "beta": 106.14}, "sites": [["C", "2a", 0.1825, 0, 0.3515], ["C", "2a", 0.2935, 0.8146, 0.9143], ["H", "2a", 0.1659, 0.518, 0.2117], ["H", "2a", 0.4867, 0.271, 0.4945], ["O", "2a", 0.0324, 0.2871, 0.6849], ["O", "2a", 0.2413, 0.4726, 0.8195], ["O", "2a", 0.3552, 0.1617, 0.0166], ["O", "2a", 0.3849, 0.6735, 0.1498], ["N", "2a", -0.0036, 0.9523, 0.8087], ["N", "2a", 0.0477, 0.4132, 0.7246], ["N", "2a", 0.0801, 0.8725, 0.9445], ["N", "2a", 0.1453, 0.9465, 0.7018], ["N", "2a", 0.1747, 0.141, 0.3605], ["N", "2a", 0.3391, 0.8575, 0.7689], ["N", "2a", 0.4188, 0.944, 0.434], ["N", "2a", 0.4181, 0.1677, 0.4538], ["N", "2a", 0.431, 0.5534, 0.5007], ["N", "2a", 0.4545, 0.709, 0.0242]], "relaxed_in": "r²SCAN+rVV10", "starting_structure": "a measured one from the Crystallography Open Database"}, "values": {"sites": {"C1": {"Vzz_1e21_V_per_m2": 1.06, "asymmetry": 0.05}, "C2": {"Vzz_1e21_V_per_m2": 1.11, "asymmetry": 0.07}, "H1": {"Vzz_1e21_V_per_m2": 3.13, "asymmetry": 0.15, "isotope": "2H", "quadrupole_coupling_size_MHz": 0.216, "highest_NQR_line_MHz": 0.17}, "H2": {"Vzz_1e21_V_per_m2": 2.09, "asymmetry": 0.23, "isotope": "2H", "quadrupole_coupling_size_MHz": 0.145, "highest_NQR_line_MHz": 0.117}, "O1": {"Vzz_1e21_V_per_m2": -22.8, "asymmetry": 0.57, "isotope": "17O", "quadrupole_coupling_size_MHz": 14.1, "highest_NQR_line_MHz": 4.01}, "O2": {"Vzz_1e21_V_per_m2": -22.0, "asymmetry": 0.67, "isotope": "17O", "quadrupole_coupling_size_MHz": 13.6, "highest_NQR_line_MHz": 3.81}, "O3": {"Vzz_1e21_V_per_m2": -23.1, "asymmetry": 0.54, "isotope": "17O", "quadrupole_coupling_size_MHz": 14.3, "highest_NQR_line_MHz": 4.08}, "O4": {"Vzz_1e21_V_per_m2": -22.5, "asymmetry": 0.69, "isotope": "17O", "quadrupole_coupling_size_MHz": 13.9, "highest_NQR_line_MHz": 3.87}, "N1": {"Vzz_1e21_V_per_m2": 5.5, "asymmetry": 0.75, "Vzz_axis": "at 86° to the line to its nearest atom, an H", "isotope": "14N", "quadrupole_coupling_size_MHz": 2.72, "highest_NQR_line_MHz": 2.55}, "N2": {"Vzz_1e21_V_per_m2": -1.21, "asymmetry": 0.56, "Vzz_axis": "at 61° to its shortest bond (to O)", "isotope": "14N", "quadrupole_coupling_size_MHz": 0.597, "highest_NQR_line_MHz": 0.531}, "N3": {"Vzz_1e21_V_per_m2": -9.48, "asymmetry": 0.32, "Vzz_axis": "at 65° to its shortest bond (to N)", "isotope": "14N", "quadrupole_coupling_size_MHz": 4.68, "highest_NQR_line_MHz": 3.89}, "N4": {"Vzz_1e21_V_per_m2": -9.57, "asymmetry": 0.47, "Vzz_axis": "at 48° to its shortest bond (to N)", "isotope": "14N", "quadrupole_coupling_size_MHz": 4.73, "highest_NQR_line_MHz": 4.11}, "N5": {"Vzz_1e21_V_per_m2": -9.42, "asymmetry": 0.32, "Vzz_axis": "at 64° to its shortest bond (to N)", "isotope": "14N", "quadrupole_coupling_size_MHz": 4.66, "highest_NQR_line_MHz": 3.87}, "N6": {"Vzz_1e21_V_per_m2": -9.56, "asymmetry": 0.19, "Vzz_axis": "at 63° to its shortest bond (to N)", "isotope": "14N", "quadrupole_coupling_size_MHz": 4.72, "highest_NQR_line_MHz": 3.77}, "N7": {"Vzz_1e21_V_per_m2": -8.3, "asymmetry": 0.37, "Vzz_axis": "at 63° to its shortest bond (to N)", "isotope": "14N", "quadrupole_coupling_size_MHz": 4.1, "highest_NQR_line_MHz": 3.46}, "N8": {"Vzz_1e21_V_per_m2": 5.84, "asymmetry": 0.27, "Vzz_axis": "at 87° to the line to its nearest atom, an H", "isotope": "14N", "quadrupole_coupling_size_MHz": 2.89, "highest_NQR_line_MHz": 2.36}, "N9": {"Vzz_1e21_V_per_m2": -9.28, "asymmetry": 0.5, "Vzz_axis": "at 50° to its shortest bond (to N)", "isotope": "14N", "quadrupole_coupling_size_MHz": 4.59, "highest_NQR_line_MHz": 4.01}, "N10": {"Vzz_1e21_V_per_m2": -1.47, "asymmetry": 0.44, "Vzz_axis": "at 59° to its shortest bond (to O)", "isotope": "14N", "quadrupole_coupling_size_MHz": 0.728, "highest_NQR_line_MHz": 0.626}}}, "ground_state": {"method": "r²SCAN+rVV10", "program": "dft", "energy_above_hull_meV_per_atom": 677, "magnetic_order": "none"}, "notes_on_the_results": {"notes": ["By Löwdin's projections, N3's p orbital along the axis of Vzz holds 1.54 electrons, and the two across it 1.08 each on average; N4's p orbital along the axis of Vzz holds 1.48 electrons, and the two across it 1.03 each on average; N6's p orbital along the axis of Vzz holds 1.55 electrons, and the two across it 1.08 each on average. These counts move charge from anions to cations, so they compare only between sites with like neighbours, and to about 0.03 electron. In our tests such counts followed large changes of a gradient, but not always those of about 10%."]}, "run_times": {"this_property": ["r²SCAN+rVV10 single point with electric field gradients (36 atoms, 96 k-points): 20 s on 16 vCPUs (AMD EPYC).", "r²SCAN+rVV10 single point (36 atoms, 96 k-points): 26 s on 16 vCPUs (AMD EPYC).", "Together these used 12 vCPU-minutes."]}}